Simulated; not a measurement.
{"formula": "Zr2ZnP", "space_group": "Amm2", "property": "relaxed structure and formation energy", "method": {"name": "r²SCAN", "program": "dft", "known_error": "On compounds other than oxides and halides in our tests, it missed measured formation enthalpies by 0.06 eV per atom and volumes by 1.6% on average. Its competing phases and elements may have used any of our builds. Put on one zero, their energies agreed within 0.13 meV per atom in nine of ten, but about one magnetic run in fifty ended in another state."}, "notes": ["A learned potential took the relaxation's first steps, and DFT finished it. No distortion of lower symmetry was looked for, except any that an order of spins or orbitals brings, so the crystal may be unstable against one.", "The hull is built from a list of measured and predicted phases of these elements, in the same method. Most of those were relaxed by a learned potential and then loosely by DFT, which in a few left the potential's cell as it was.", "In our tests the cohesive energies of 22 transition metals missed by 0.4 eV per atom on average, and a compound carries its elements' errors in proportion.", "The states at the Fermi level are averaged over about 0.1 eV.", "A label such as Zr1 counts that element's sites, in the structure's order.", "The formation energy is relative to ω-Zr (lower in r²SCAN than its usual form), hcp Zn and black P (measured enthalpies usually start from red P or else from white P, which lies higher).", "Our list of phases has no other structure of this formula, so none was compared."], "values": {"formation_energy_eV_per_atom": -0.939, "energy_above_hull_meV_per_atom": 68, "cohesive_energy_eV_per_atom": 5.0, "band_gap_eV": 0.0, "states_at_fermi_level_per_eV_per_atom": 0.55, "unenhanced_sommerfeld_coefficient_mJ_per_K2_per_mol_of_atoms": 1.3, "density_g_per_cm3": 6.57, "volume_Å3_per_atom": 17.61, "magnetic_order": "none", "dimensions_of_bonding": 3, "is_polar": true, "nearest_neighbours_Å": {"Zn–P": 2.44, "Zr–P": 2.74, "Zr–Zn": 2.74}, "neighbours": {"Zr1": "4 P at 2.74 Å, 3 Zn (1 at 2.75 and 2 at 2.94 Å) and 10 Zr at 3.35 to 3.75 Å", "Zr2": "4 Zn at 2.74 Å, 3 P (1 at 2.76 and 2 at 2.94 Å) and 6 Zr (4 at 3.35 and 2 at 3.51 Å)", "Zn": "2 P at 2.44 Å (100° apart) and 7 Zr (4 at 2.74, 1 at 2.75 and 2 at 2.94 Å)", "P": "2 Zn at 2.44 Å (100° apart) and 7 Zr (4 at 2.74, 1 at 2.76 and 2 at 2.94 Å)"}, "shortest_distances_of_other_pairs_Å": {"Zn–Zn": 3.74}, "lowest_mixture_of_other_formulas": [{"formula": "Zr3P2", "space_group": "Pnma", "share_of_atoms": 0.625, "formation_energy_eV_per_atom": -1.387, "structure_is_by_analogy": true}, {"formula": "ZrZn2", "space_group": "Fd-3m", "share_of_atoms": 0.375, "formation_energy_eV_per_atom": -0.374, "structure_is_from": "the Materials Project"}], "energy_above_that_mixture_meV_per_atom": 68}, "structure": {"cell": {"a": 3.743, "b": 3.751, "c": 10.035}, "sites": [["Zr", "2a", 0, 0, 0], ["Zr", "2b", 0.5, 0, 0.2954], ["Zn", "2a", 0, 0, 0.7258], ["P", "2b", 0.5, 0, 0.57]], "relaxed_in": "r²SCAN", "before_relaxation": {"source": "a calculated one from the Alexandria database", "space_group": "Amm2", "cell": {"a": 3.789, "b": 3.723, "c": 10.1}, "sites": [["Zr", "2a", 0, 0, 0], ["Zr", "2b", 0.5, 0, 0.2966], ["Zn", "2a", 0, 0, 0.7263], ["P", "2b", 0.5, 0, 0.5705]]}}, "notes_on_the_results": {"notes": ["Through its 4 P, Zr1 shares edges with 6 Zr, and corners with 12 Zr (Zr–P–Zr 75 to 150°). Through its 3 P, Zr2 shares edges with 2 Zr, and corners with 14 Zr (Zr–P–Zr 75 to 140°). That count leaves out Zn.", "No lower state came from starting with parallel spins."]}, "run_times": {"relaxation_and_ground_state": ["The learned potential PET-MAD, first guess at the structure, which DFT may not use (4 atoms): 10 s on 4 vCPUs (AMD EPYC).", "r²SCAN single point, 4 runs (4 atoms): from 6 s (480 k-points, light settings) to 13 s (144 k-points, spin-polarised) on 4 vCPUs, summing to 40 s.", "r²SCAN relaxation (4 atoms, 560 k-points, 5 steps): 17 s on 4 vCPUs (Intel Xeon).", "r²SCAN relaxation (4 atoms, 3,240 k-points, 4 steps): 11 s on 16 vCPUs (AMD EPYC).", "r²SCAN single point with band energies (4 atoms, 672 k-points, bands at 491 k-points): 20 s on 4 vCPUs (Intel Xeon).", "Together these used 8.7 vCPU-minutes."]}}